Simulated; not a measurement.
{"formula": "CuScW2O8", "space_group": "P-1", "property": "large polarons", "method": {"name": "r²SCAN, by Fröhlich's model and Feynman's solution of it, from the band masses, the Born charges and the vibrations at Γ", "program": "dft", "known_error": "In our tests on six simple semiconductors and halides, the electrons' coupling lay within 20% of the value that follows from measurements in five (listed by Devreese, arXiv:cond-mat/0004497) and was half of it in CuCl (whose measured phonon we took from memory), and holes, edges of d or f bands and compounds of Pb, Bi or Po weren't tested."}, "notes": ["Spin–orbit coupling is left out. Where an edge is made of the levels of W, other than s levels, it can change that carrier's mass severalfold, and the other values change with the mass.", "Masses are in electron masses, at the polar phonons' energy from each band edge, and α is the Fröhlich coupling. The model leaves out short-range forces, which can trap a carrier whatever its α.", "Here k is in the reciprocal vectors of the cell that is given.", "The remaining notes are on the crystal's structure and ground state.", "r²SCAN binds monovalent Cu in oxides too weakly against divalent Cu and the metal, by about 0.1 eV for each Cu atom in our test against measurement. So it makes Cu₂O unstable against CuO and Cu, though the real one is stable.", "r²SCAN puts Cu's and Ag's filled d levels too high, so such a compound's gap is typically 0.8 to 1.5 eV too narrow, and can close."], "caution": "Some of these results are doubtful; see the notes after them.", "structure": {"cell": {"a": 4.983, "b": 5.815, "c": 5.874, "alpha": 69.3, "beta": 65.46, "gamma": 89.54}, "sites": [["Cu", "1a", 0, 0, 0], ["Sc", "1e", 0.5, 0.5, 0], ["W", "2i", 0.2581, 0.8197, 0.4863], ["O", "2i", 0.1678, 0.1767, 0.2967], ["O", "2i", 0.2521, 0.6954, 0.251], ["O", "2i", 0.2784, 0.5617, 0.7531], ["O", "2i", 0.343, 0.0324, 0.7026]], "relaxed_in": "r²SCAN", "starting_structure": "a calculated one from the Alexandria database"}, "values": {"electron_frohlich_coupling": null, "electron_polaron_binding_meV": null, "electron_polaron_mass_m_e": null, "hole_frohlich_coupling": null, "hole_polaron_binding_meV": null, "hole_polaron_mass_m_e": null, "mean_longitudinal_polar_phonon_meV": null}, "ground_state": {"method": "r²SCAN", "program": "dft", "energy_above_hull_meV_per_atom": 28, "magnetic_order": "none"}, "notes_on_the_results": {"notes": ["A polar vibration is so soft that the coupling depends on small errors in the forces. The lowest polar one lies at 13 cm⁻¹, and its kinetic energy is 88% Cu. Adding (2.5 meV)² to the square of each vibration's energy changes the coupling by more than our limit of 8%.", "ε∞ is 5.88 and ε₀ is too large to be sure of, and 1/ε∞ − 1/ε₀, as a mean over directions, is 0.146. The longitudinal polar modes that screen most lie between 3 and 111 meV. One mean stands for them only roughly. Of all this, only ε∞ counts as a value.", "Electrons, at the zone-boundary point k = (0, 0.5, 0.5): the conductivity mass is 1.7, and α uses ⟨√m⟩² = 2.3. Summed over the polar modes, α is 5.54, and with a mean phonon of 33 meV the length √(ħ/2mω) is 7.1 Å. The polaron is bound by 204 meV, and its mass is 66. With the band's anisotropy, the coupling is taken to add to the polaron's mass as α = 8.28 would in a round band. By direction and band, the masses run from about 0.77 to 22 or more, so one mass stands for them only roughly. The polaron's binding and mass are unsure, since so strongly coupled a carrier may well trap itself and hop, which a large polaron's model doesn't describe. None of these numbers for the electrons counts as a value, since they rest on that soft vibration.", "Holes, at the zone-boundary point k = (0.5, 0, 0): the conductivity mass is 2.4, and α uses ⟨√m⟩² = 2.6. Summed over the polar modes, α is 5.89, and with a mean phonon of 33 meV the length √(ħ/2mω) is 6.7 Å. The polaron is bound by 220 meV, and its mass is 17. The polaron's binding and mass are unsure, since so strongly coupled a carrier may well trap itself and hop, which a large polaron's model doesn't describe. None of these numbers for the holes counts as a value, since they rest on that soft vibration.", "The lowest vibration at Γ, at 13 cm⁻¹, is too near zero to tell whether the crystal would distort.", "With so narrow a calculated gap, ε∞ and a light band's mass can be far off, and the polarons' values with them.", "The remaining notes are on the crystal's structure and ground state.", "Another structure of this formula, one from the Materials Project in space group C2/c, lies 26 meV per atom below the crystal."]}, "run_times": {"this_property": ["r²SCAN DFPT Γ-point phonons, permittivity and Born charges with their ground state (12 atoms, 180 k-points, further k-points of its own for the field's response): 1.8 min on 16 vCPUs (Intel Xeon).", "r²SCAN DFPT Γ-point phonons with their ground state (12 atoms, 720 k-points): 81 s on 16 vCPUs (AMD EPYC).", "r²SCAN single point with band energies, 2 runs (12 atoms, 64 k-points, bands at 189 k-points): 5 to 12 s each on 16 vCPUs.", "r²SCAN single point with band energies, 4 runs (12 atoms, 64 k-points): from 10 s (bands at 15 k-points) to 15 s (bands at 23 k-points) on 4 vCPUs (Intel Xeon), summing to 49 s.", "Together these used 58 vCPU-minutes."]}}